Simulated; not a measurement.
{"formula": "TaCoAu", "space_group": "I4mm", "property": "magnetocrystalline anisotropy and orbital moments", "method": {"name": "r²SCAN with spin–orbit coupling, in the projected form, by second variation, summed by tetrahedra", "program": "dft", "known_error": "On 20 ferromagnetic metals in our tests, given their measured structures and orders, it had the measured easy direction for 16 and the anisotropy constant within a factor of two for 10, but another order can reverse its sign. r²SCAN has no unique form for spins that can tilt. On 60 random magnets with small cells, in the DFT code but with smearing, older PAW data and coarser k-meshes, the spin–orbit part in its multicollinear form, which we trust less, differed from the projected form's by a median of 21%, and had the other sign for 6. In the projected form, second variation came within 10% of self-consistent runs for 56 of the 58 of those that had both."}, "notes": ["In the calculated order, spins are opposed in half of the Co–Co pairs at 3.26 Å and in all at 4.61 Å. The real crystal's pattern can be another.", "With so heavy an element, second variation can be a third off a self-consistent result.", "The anisotropy is for 0 K, and includes the dipolar energy. We haven't tested the orbital moments against measurements.", "The remaining notes are on the crystal's structure and ground state.", "r²SCAN puts the magnetic metals Cr, Fe and Co too low in energy beside many of their compounds, so one that has been made can seem unstable, most of all where that element is among its competing phases.", "r²SCAN can give a metal moments that are too large, or that the real one lacks, and can choose the wrong order."], "caution": "The crystal's structure or ground state is in some doubt; see the notes after the results.", "structure": {"cell": {"a": 3.257, "c": 8.584}, "sites": [["Ta", "2a", 0, 0, 0], ["Co", "2a", 0, 0, 0.3576], ["Au", "2a", 0, 0, 0.6837]], "relaxed_in": "r²SCAN", "starting_structure": "a calculated one from the Alexandria database"}, "values": {"anisotropy_constant_MJ_per_m3": 0.77, "anisotropy_energy_meV_per_magnetic_atom": 0.22, "easy_axis": "[0 1 0.82]", "hard_axis": "a", "direction_is_clear_of_the_k_point_error": true, "orbital_moments_μB": {"spins along [0 1 0.82]": {"Ta": 0.002, "Co": 0.101}, "spins along [0 1 −0.18]": {"Ta": 0.001, "Co": 0.077}}}, "ground_state": {"method": "r²SCAN", "program": "dft", "energy_above_hull_meV_per_atom": 43, "magnetic_order": "antiferromagnetic"}, "notes_on_the_results": {"notes": ["Spin–orbit coupling is added to the collinear state by second variation. In r²SCAN the spin moments within atomic spheres are Co ±1.24 μB.", "The easiest direction is [0 1 0.82]. Spins along [0 1 −0.18] cost 0.219 meV per magnetic atom more, and along a, the hardest, 0.575. The barrier between the first two is K = 0.77 MJ/m³, to within about 0.07 from the k-points and how they are summed. The order has less symmetry than the crystal, and this is for the domain whose spins are reversed by the shortest step along b and kept by that along a.", "In meV per magnetic atom, the energy along [0 1 −0.18] less that along [0 1 0.82] is made of +0.205 from spin–orbit coupling in second variation with smearing, +0.009 from removing the smearing and +0.005 from the dipolar fields between the atoms (without a sample's shape). Half the change in each element's spin–orbit energy is Ta +0.032, Co +0.093, Au +0.067. That splits what two elements cause together equally between them, and would add up to the first part if second order were exact.", "Orbital moments are means over a site's atoms, projected on orthogonalised (Löwdin) atomic orbitals, in second variation, and positive where parallel to the atom's spin.", "The dipolar part is summed over the spin density of the run without spin–orbit coupling. It leaves out each atom's field on itself, taking an atom to be all the points that lie nearest to it.", "In its projected form, r²SCAN sees the spin density only along the direction that is being tested, so a tilt of the spins away from that direction has no exchange field.", "The finest k-mesh has 3,840 points. The directions' energies are summed on it by tetrahedra, which have no smearing but converge more slowly with the k-mesh. The density, the spin and orbital moments and the elements' shares have a Gaussian smearing of 0.1 eV. The PAW data and the cutoff, of 561 eV, are the defaults of the DFT code.", "The remaining notes are on the crystal's structure and ground state.", "In its magnetic order, a distortion strains the crystal by up to 2.1%, which is averaged out in the structure that is given."]}, "run_times": {"this_property": ["r²SCAN single point (6 atoms, 480 k-points, spin-polarised): 34 s on 4 vCPUs (Intel Xeon).", "NumPy and SciPy, dipolar sum over the spin density: 2 s on 4 vCPUs (Intel Xeon).", "r²SCAN single point with force-theorem magnetic anisotropy, continued from the converged state (6 atoms, 480 k-points, 3,840-point k-mesh for the non-self-consistent bands, spin-polarised): 11 min on 4 vCPUs (Intel Xeon).", "Together these used 46 vCPU-minutes."]}}